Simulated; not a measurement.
{"formula": "BaCuSn2S4", "space_group": "Cmcm", "property": "band gap", "method": {"name": "HSE06, without phonons or spin–orbit coupling, but for the values that name the coupling", "program": "dft", "known_error": "In our tests HSE06 closed several narrow gaps, of up to 0.3 eV, and an optical one of 0.75 eV. A zero can also be false where the real crystal has a lower symmetry."}, "notes": ["The calculation keeps the crystal's symmetry, so it could miss a gap that needs orbitals or charges to order, or atoms to pair."], "structure": {"cell": {"a": 4.085, "b": 13.217, "c": 13.965}, "sites": [["Ba", "4c", 0, 0.1059, 0.25], ["Cu", "4c", 0, 0.8383, 0.25], ["Sn", "8f", 0, 0.3675, 0.0546], ["S", "4a", 0, 0, 0], ["S", "4c", 0, 0.4208, 0.25], ["S", "8f", 0, 0.2695, 0.6164]], "relaxed_in": "r²SCAN", "starting_structure": "a calculated one from the Alexandria database"}, "values": {"band_gap_eV": 0.0, "band_gap_with_spin_orbit_eV": 0.0}, "ground_state": {"method": "r²SCAN", "program": "dft", "energy_above_hull_meV_per_atom": 76, "band_gap_eV": 0.0, "band_gap_with_spin_orbit_eV": 0.0, "magnetic_order": "none"}, "notes_on_the_results": {"notes": ["When HSE06 is made self-consistent with spin–orbit coupling, there is still no gap."]}, "run_times": {"this_property": ["HSE06 single point with band energies (16 atoms, 40 k-points, bands at 10 k-points): 55 s on 16 vCPUs (Intel Xeon).", "HSE06 single point (16 atoms, 40 k-points): 29 s on 16 vCPUs (Intel Xeon).", "r²SCAN+SOC single point with band energies (16 atoms, 80 k-points, with a search for the band edges over many further k-points): 65 s on 16 vCPUs (Intel Xeon).", "HSE06+SOC single point with band energies (16 atoms, 40 k-points, bands at 3 k-points): 6.2 min on 32 vCPUs (Intel Xeon).", "Together these used 4.0 vCPU-hours."]}}